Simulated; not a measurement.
{"formula": "BaPt3Ga4", "space_group": "P4/mmm", "property": "orbital make-up of the electronic states", "method": {"name": "r²SCAN, with Löwdin's projections of the states", "program": "our DFT code", "known_error": "In our tests on 61 crystals, our DFT code and VASP agreed within 0.05 eV on a centre and 1 point on a share nine times in ten, but another choice of orbitals often changes a share by 10 to 60% of itself, and typically moves a centre by 0.1 eV, or by 0.3 for an early metal's d and 0.7 for a metal's p."}, "notes": ["Our DFT code projects the states on free atoms' orbitals, made orthogonal by Löwdin's method, and our own script averages over energy, so counts and shares are approximate.", "A shell's centre is the mean energy of the middle 80% of its filled states, over all its element's atoms, and its marks are the means around their 10% and 90% points. Its count includes its share of the bonds, so a formally empty shell has one too.", "Energies are from the Fermi level, and states are counted down to −12 eV, or −17 for Ba 5p, Ga 4s and Ga 4p. A shell may have gaps between its marks, so its centre is a mean and needn't be a level. Weight in a distant band can pull a mark far out, and the centre too.", "Densities of states are of both spins, and are converged to about 5%, except beside narrow peaks and in dips. Those at the Fermi level are averaged over about 0.1 eV, so beside a steep edge they take in its tail.", "The rest of the states lies in shells that aren't named, such as most elements' outer s, or in no orbital, as between the atoms. Most metals' empty p shells aren't projected on, so their neighbours' counts and shares take in part of that weight.", "The empty d shell of Ba is projected on for the shares, and not for the counts.", "The d shell of Ba is wide enough to take in part of the neighbours' states, so its weight at the Fermi level can be too high.", "These states are calculated without spin–orbit coupling, which would split Ba 5p and Pt 5d."], "structure": {"cell": {"a": 4.369, "c": 8.332}, "sites": [["Ba", "1a", 0, 0, 0], ["Pt", "1b", 0, 0, 0.5], ["Pt", "2h", 0.5, 0.5, 0.1769], ["Ga", "4i", 0, 0.5, 0.3326]], "relaxed_in": "r²SCAN", "starting_structure": "a calculated one from the Alexandria database"}, "values": {"filled_shells": {"Ba 5p": {"electrons_per_atom": 5.9, "centre_eV": -13.23, "lower_mark_eV": -13.4, "upper_mark_eV": -11.9}, "Pt 5d": {"electrons_per_atom": 9.1, "centre_eV": -3.5, "lower_mark_eV": -5.2, "upper_mark_eV": -1.9}, "Ga 4s": {"electrons_per_atom": 1.2, "centre_eV": -6.59, "lower_mark_eV": -9.5, "upper_mark_eV": -1.4}, "Ga 4p": {"electrons_per_atom": 2.1, "centre_eV": -3.81, "lower_mark_eV": -8.3, "upper_mark_eV": -0.5}}, "states_at_the_fermi_level_per_eV_per_atom": 0.43, "mean_states_per_eV_per_atom_in_ranges_from_the_fermi_level": {"−1.5 to 0 eV": 0.42, "−0.3 to 0 eV": 0.45, "0 to 0.3 eV": 0.45, "0 to 1.5 eV": 0.4}, "shares_at_the_fermi_level_percent": {"Ga 4p": 44, "Pt 5d": 22, "Ba 5d": 15, "Ga 4s": 8, "the rest": 10}, "states_at_the_fermi_level_per_eV_per_atom_of_its_element": {"Ba 5d": 0.51, "Pt 5d": 0.26, "Ga 4s": 0.07, "Ga 4p": 0.38}}, "ground_state": {"method": "r²SCAN", "program": "our DFT code", "energy_above_hull_meV_per_atom": 47, "magnetic_order": "none"}, "notes_on_the_results": {"notes": ["Within 1.5 eV of the Fermi level the density of states, per eV and atom and averaged over about 0.1 eV, is highest (0.49) at −0.65 eV. Within 1.5 eV of the Fermi level it is lowest (0.34) at −0.95 eV."]}, "run_times": {"this_property": ["Our DFT code, r²SCAN single point with density of states, 2 runs (8 atoms, 320 k-points, 1,800-point k-mesh for the density of states): 14 to 15 s each on 16 vCPUs (AMD EPYC).", "Of these, the runs added for the analysis of the shells (methods run: r²SCAN) used 3.7 vCPU-minutes.", "Of these, the runs added for the analysis of the Fermi level (methods run: r²SCAN) used 4.0 vCPU-minutes.", "A calculation may also rest on runs that weren't added for it."]}}